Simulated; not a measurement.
{"formula": "LiPdCl4", "space_group": "P2_1/c", "property": "relaxed structure and formation energy", "method": {"name": "r²SCAN+rVV10", "program": "dft", "known_error": "On layered crystals in our tests, it missed measured formation enthalpies by 0.08 eV per atom and volumes by 1.9% on average. Its competing phases and elements may have used any of our builds. Put on one zero, their energies agreed within 0.13 meV per atom in nine of ten, but about one magnetic run in fifty ended in another state."}, "notes": ["A learned potential took the relaxation's first steps, and DFT finished it. No distortion of lower symmetry was looked for, except any that an order of spins or orbitals brings, so the crystal may be unstable against one.", "The hull is built from a list of measured and predicted phases of these elements, in the same method. Most of those were relaxed by a learned potential and then loosely by DFT, which in a few left the potential's cell as it was.", "In our tests the cohesive energies of 22 transition metals missed by 0.4 eV per atom on average, and a compound carries its elements' errors in proportion.", "A label such as Cl1 counts that element's sites, in the structure's order.", "The formation energy is relative to bcc Li, fcc Pd (ferromagnetic in r²SCAN+rVV10, unlike the real metal; the moments lower that metal by about 10 meV per Pd atom) and Cl₂ molecules.", "Its gap is called direct or indirect in the zone of the magnetic cell, which is 4 times as large as the crystal's primitive cell and folds its bands.", "Without a U, the gap in r²SCAN+rVV10 of a compound with moments on an open d shell can be several times too narrow.", "r²SCAN+rVV10 can choose the wrong magnetic order, or give one to a crystal that really has none."], "structure": {"cell": {"a": 6.123, "b": 3.618, "c": 11.536, "beta": 101.62}, "sites": [["Li", "2a", 0, 0, 0], ["Pd", "2d", 0.5, 0, 0.5], ["Cl", "4e", 0.1438, 0.0017, 0.3822], ["Cl", "4e", 0.3866, 0.5414, 0.6213]], "relaxed_in": "r²SCAN+rVV10", "before_relaxation": {"source": "a calculated one from the Alexandria database", "space_group": "P2_1/c", "cell": {"a": 6.266, "b": 3.696, "c": 12.695, "beta": 102.27}, "sites": [["Li", "2a", 0, 0, 0], ["Pd", "2d", 0.5, 0, 0.5], ["Cl", "4e", 0.1445, 0.0025, 0.3941], ["Cl", "4e", 0.3931, 0.5446, 0.6113]]}}, "values": {"formation_energy_eV_per_atom": -1.143, "energy_above_hull_meV_per_atom": 20, "cohesive_energy_eV_per_atom": 3.03, "band_gap_eV": 0.91, "gap_is_direct": false, "least_direct_gap_eV": 0.93, "density_g_per_cm3": 3.38, "volume_Å3_per_atom": 20.86, "magnetic_order": "antiferromagnetic", "kind_of_order_is_decided_in_this_method": true, "net_moment_μB_per_formula_unit": 0.0, "dimensions_of_bonding": 2, "is_polar": false, "nearest_neighbours_Å": {"Pd–Cl": 2.33, "Li–Cl": 2.5}, "neighbours": {"Li": "6 Cl (2 at 2.50, 2 at 2.52 and 2 at 2.53 Å) [LiCl₆ octahedron, angles 82 to 98°]", "Pd": "6 Cl (2 at 2.33, 2 at 2.36 and 2 at 2.58 Å) [PdCl₆ octahedron, uneven bonds, angles 86 to 94°]", "Cl1": "1 Pd at 2.33 Å and 2 Li at 2.52 and 2.53 Å", "Cl2": "2 Pd at 2.36 and 2.58 Å and 1 Li at 2.50 Å"}, "shortest_distances_of_other_pairs_Å": {"Li–Pd": 3.56, "Li–Li": 3.62, "Pd–Pd": 3.62}, "lowest_mixture_of_other_formulas": [{"formula": "Li2PdCl6", "space_group": "R-3", "share_of_atoms": 0.75, "formation_energy_eV_per_atom": -1.313, "structure_is_from": "our own calculations"}, {"formula": "PdCl2", "space_group": "P2_1/c", "share_of_atoms": 0.25, "formation_energy_eV_per_atom": -0.712, "structure_is_from": "the Materials Project"}], "energy_above_that_mixture_meV_per_atom": 20}, "notes_on_the_results": {"notes": ["Through its 6 Cl, Li shares edges with 2 Li and 4 Pd. Through its 6 Cl, Pd shares edges with 4 Li and 2 Pd.", "The strongest bonds, judged by their lengths, form layers, and the shortest contact between those is Cl–Cl at 3.52 Å.", "Another structure of this formula, one from Alexandria in space group P-1, lies 1 meV per atom above the crystal, which counts as a tie, and has nearly the same volume."]}, "run_times": {"relaxation_and_ground_state": ["The learned potential PET-MAD, first guess at the structure, which DFT may not use (12 atoms): 13 s on 4 vCPUs (AMD EPYC).", "r²SCAN+rVV10 single point, 2 runs (12 atoms): 13 s (80 k-points, light settings) and 21 s (40 k-points, spin-polarised) on 4 vCPUs (Intel Xeon).", "r²SCAN+rVV10 single point, 24 runs (spin-polarised): from 5 s (12 atoms, 80 k-points, light settings) to 28 s (48 atoms, 30 k-points, light settings) on 16 vCPUs, summing to 5.2 min.", "r²SCAN+rVV10 relaxation, 5 runs (spin-polarised): from 20 s (12 atoms, 150 k-points, 2 steps) to 80 s (48 atoms, 48 k-points, 5 steps) on 16 vCPUs (Intel Xeon), summing to 3.0 min.", "r²SCAN+rVV10 single point with band energies, 2 runs (48 atoms, 48 k-points, spin-polarised): 3.0 min (bands at 107 k-points) and 4.2 min (bands at 76 k-points) on 16 vCPUs (Intel Xeon).", "Together these used 4.2 vCPU-hours."]}}